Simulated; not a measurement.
{"material": "amorphous In₅₈Sn₄₂ oxide", "family": "amorphous oxide semiconductors", "design": {"base": "In", "second": "Sn", "second_percent": 42, "third": null, "third_percent": 0, "fourth": null, "fourth_percent": 0}, "nominal_atomic_percent": {"In": 21.4, "O": 63.1, "Sn": 15.5}, "method": "One cell of this glass, which learned potentials quenched from the melt and DFT then relaxed. One cell's values scatter about the glass's. Springs kept the hot anions from pairing. So fast a quench leaves more disorder than a real glass has, and the composition may really crystallise or unmix. VASP then calculated the cells in r²SCAN+rVV10 at one k-point, without spin. A cell counts as relaxed if no force is over 0.15 eV/Å. A learned potential proposes how the ions follow a strain or a field, and directions in which it slides are pinned. That can leave one cell's modulus a fifth too high. The moduli are Voigt's averages, an upper bound. Neighbours are counted within 1.32 times the cation's usual distance to its three nearest anions, and their means are over the cations. The mean bond length averages each kind of bond's median. The formation energy is from the elements' crystals and molecules, whose runs had their own cutoff and k-meshes, with no correction. The electrons' responses are plain r²SCAN's. ε∞ is from our DFT code, by perturbation theory on a 3×3×3 mesh, with the cells as VASP had relaxed them. The ions' part of κ is VASP's, with Born charges from a finite field at one k-point. The spectrum is VASP's, of independent electrons on a 3×3×3 mesh, with the empty bands raised by HSE06's shift. Tauc's line is fitted where α is 30,000 to 200,000 per cm, and no gap is given where it ends well below the cells' lowest transitions. The index is at 633 nm, from our DFT code's ε∞, with that spectrum's dispersion.", "check_against_measurements": {"summary": "Against measurements on dense films and bulk glasses of oxides and oxynitrides, this method's mean error, and its root-mean-square error in a change, were: density 1% low and 5% (45 cases); Young's modulus 18% low and 21% (29 cases); index 1% high and 3% (34 cases); dielectric constant κ 3% low and 37% (76 cases); Tauc gap 13% low and 23% (31 cases, and 1 with no value). Over amorphous materials of all sorts, they were 1% high and 2% for 50 bond lengths, and 1% high and 13% for 53 coordination numbers. No formation energy or thermal conductivity was compared. Those cases had ε∞ from VASP's finite field at one k-point, so the index and κ with our DFT code's ε∞ haven't been compared with measurements.", "properties": {"density": {"bar": "met", "least_change_taken_as_resolved": "12%"}, "Young's modulus": {"bar": "missed, with an error in a change of 21% (23% among films), against a bar of 11% and 64% for predicting no change", "least_change_taken_as_resolved": "26%"}, "refractive index": {"bar": "missed, with an error in a change of 4.1% among films, against a bar of 3.5% and 19% for predicting no change", "least_change_taken_as_resolved": "7%"}, "dielectric constant κ": {"bar": "missed, with an error in a change of 37% (45% among films), against a bar of 15% and 90% for predicting no change", "least_change_taken_as_resolved": "57%"}, "mean bond length": {"bar": "missed, with an error in a change of 2.7% among films, against a bar of 2% and 22% for predicting no change", "least_change_taken_as_resolved": "4%"}, "mean coordination number": {"bar": "missed, with an error in a change of 13% (15% among films), against a bar of 10% and 69% for predicting no change", "least_change_taken_as_resolved": "17%"}}}, "atoms_in_the_cell": {"In": 22, "O": 65, "Sn": 16}, "density_g_per_cm3": 6.731, "youngs_modulus_gpa": 120.992, "mean_coordination": 5.842, "mean_bond_length_angstrom": 2.122, "formation_energy_ev_per_atom": -1.782, "static_dielectric_constant": 15.345, "refractive_index": 2.156, "bulk_modulus_gpa": 117.795, "shear_modulus_gpa": 45.526, "electronic_dielectric_constant": 4.379, "hse06_gap_between_levels_at_gamma_ev": 2.105, "failures": [], "structure_from_the_learned_potential": {"cubic_cell_side_angstrom": 11.061, "positions_angstrom": {"In": [[3.044, 6.016, 8.877], [10.702, 2.61, 3.337], [6.252, 10.748, 5.969], [7.384, 6.413, 3.31], [2.281, 4.171, 1.309], [5.254, 3.503, 6.831], [9.169, 4.416, 0.979], [8.205, 9.072, 8.565], [0.315, 4.097, 9.26], [1.852, 3.641, 5.947], [2.412, 0.582, 3.449], [5.798, 0.392, 9.829], [7.436, 3.369, 9.311], [3.119, 0.22, 7.704], [4.71, 7.029, 5.582], [0.033, 6.676, 7.302], [1.146, 1.416, 0.438], [4.708, 1.826, 1.754], [0.087, 9.881, 1.738], [4.423, 4.354, 3.553], [9.122, 8.593, 5.37], [2.899, 7.465, 2.53]], "O": [[10.175, 1.224, 10.926], [8.03, 6.797, 5.277], [4.282, 4.425, 8.598], [0.87, 0.242, 8.153], [7.641, 6.27, 1.014], [2.219, 8.038, 0.596], [9.359, 7.728, 3.159], [3.984, 3.191, 0.313], [4.629, 6.982, 10.079], [0.516, 0.786, 2.358], [6.292, 0.664, 0.909], [2.247, 10.701, 5.788], [3.692, 7.425, 7.412], [9.991, 9.887, 9.16], [1.913, 5.284, 10.546], [5.343, 9.051, 5.003], [3.307, 2.272, 7.338], [2.811, 7.476, 4.649], [6.54, 7.791, 8.349], [7.938, 9.79, 6.626], [9.69, 5.073, 6.996], [10.285, 5.372, 10.583], [3.674, 0.76, 9.723], [3.54, 5.551, 2.11], [2.865, 9.436, 9.109], [6.03, 3.071, 2.991], [1.107, 1.757, 4.712], [1.421, 5.115, 7.7], [1.156, 10.326, 10.889], [0.332, 2.666, 6.965], [1.617, 2.624, 9.88], [9.165, 7.509, 7.549], [4.507, 0.422, 3.471], [1.575, 9.405, 3.186], [0.768, 7.372, 9.305], [6.875, 8.416, 2.489], [10.7, 10.054, 5.16], [5.099, 9.576, 10.422], [7.507, 3.688, 7.198], [3.045, 2.791, 2.856], [0.428, 4.396, 4.416], [3.73, 4.342, 5.504], [0.882, 6.254, 2.147], [5.722, 2.291, 8.916], [7.917, 0.468, 9.716], [7.686, 8.473, 10.561], [5.895, 5.599, 6.607], [4.19, 9.046, 1.935], [5.12, 10.425, 7.738], [0.258, 3.406, 1.441], [7.137, 10.978, 3.951], [5.455, 6.147, 3.834], [7.884, 3.017, 0.208], [10.408, 8.207, 0.667], [0.956, 8.59, 7.114], [2.997, 0.498, 1.233], [9.077, 2.622, 4.847], [7.527, 5.454, 9.218], [9.575, 2.92, 8.879], [8.743, 1.977, 2.479], [6.181, 1.813, 5.715], [9.056, 4.984, 2.976], [9.035, 10.315, 1.534], [11.031, 7.278, 5.172], [9.47, 0.976, 7.025]], "Sn": [[0.849, 9.359, 9.006], [8.313, 1.018, 0.764], [5.595, 9.806, 3.138], [10.638, 6.051, 3.642], [7.339, 1.941, 4.008], [0.642, 6.762, 0.162], [4.714, 8.588, 8.662], [7.78, 5.96, 7.152], [9.847, 0.836, 9.008], [6.594, 6.789, 10.341], [0.303, 0.625, 6.193], [9.403, 3.098, 6.749], [8.504, 8.379, 1.327], [1.424, 8.86, 5.175], [3.228, 9.803, 0.21], [3.655, 2.752, 9.443]]}}, "structure_relaxed_by_dft": {"cubic_cell_side_angstrom": 11.047, "positions_angstrom": {"In": [[3.035, 6.007, 8.864], [10.702, 2.598, 3.332], [6.245, 10.751, 5.959], [7.361, 6.396, 3.293], [2.276, 4.171, 1.313], [5.238, 3.499, 6.82], [9.158, 4.391, 0.988], [8.194, 9.074, 8.545], [0.316, 4.093, 9.264], [1.846, 3.64, 5.942], [2.419, 0.574, 3.459], [5.792, 0.379, 9.813], [7.419, 3.369, 9.292], [3.116, 0.215, 7.694], [4.707, 7.032, 5.579], [0.02, 6.67, 7.295], [1.148, 1.415, 0.448], [4.702, 1.825, 1.758], [0.078, 9.864, 1.752], [4.418, 4.349, 3.557], [9.101, 8.597, 5.334], [2.898, 7.458, 2.534]], "O": [[10.166, 1.222, 10.915], [8.012, 6.796, 5.251], [4.276, 4.418, 8.585], [0.869, 0.25, 8.146], [7.626, 6.247, 1.009], [2.225, 8.019, 0.589], [9.371, 7.741, 3.149], [3.982, 3.193, 0.312], [4.625, 6.963, 10.071], [0.515, 0.778, 2.37], [6.282, 0.647, 0.915], [2.255, 10.678, 5.779], [3.681, 7.415, 7.404], [9.98, 9.876, 9.147], [1.908, 5.272, 10.533], [5.338, 9.05, 4.995], [3.302, 2.264, 7.322], [2.809, 7.467, 4.656], [6.531, 7.783, 8.323], [7.928, 9.781, 6.602], [9.672, 5.075, 6.948], [10.264, 5.365, 10.584], [3.664, 0.747, 9.722], [3.53, 5.546, 2.119], [2.862, 9.417, 9.094], [6.036, 3.08, 2.989], [1.115, 1.757, 4.717], [1.41, 5.107, 7.69], [1.156, 10.313, 10.886], [0.33, 2.664, 6.966], [1.616, 2.613, 9.866], [9.145, 7.501, 7.541], [4.514, 0.43, 3.488], [1.576, 9.381, 3.183], [0.764, 7.359, 9.291], [6.867, 8.403, 2.486], [10.688, 10.05, 5.144], [5.096, 9.553, 10.42], [7.491, 3.684, 7.178], [3.041, 2.784, 2.862], [0.43, 4.387, 4.407], [3.72, 4.346, 5.503], [0.872, 6.245, 2.144], [5.712, 2.278, 8.909], [7.911, 0.456, 9.695], [7.685, 8.456, 10.54], [5.881, 5.598, 6.598], [4.179, 9.047, 1.944], [5.126, 10.409, 7.735], [0.264, 3.39, 1.43], [7.15, 10.969, 3.937], [5.439, 6.145, 3.828], [7.865, 3.006, 0.203], [10.393, 8.198, 0.657], [0.942, 8.589, 7.11], [3.001, 0.5, 1.243], [9.08, 2.601, 4.844], [7.519, 5.451, 9.199], [9.561, 2.927, 8.873], [8.744, 1.988, 2.466], [6.174, 1.823, 5.7], [9.036, 4.978, 2.983], [9.016, 10.302, 1.529], [11.016, 7.271, 5.171], [9.452, 0.973, 7.019]], "Sn": [[0.848, 9.349, 9.004], [8.304, 1.013, 0.759], [5.597, 9.805, 3.128], [10.623, 6.043, 3.643], [7.343, 1.943, 3.999], [0.638, 6.753, 0.161], [4.707, 8.573, 8.654], [7.766, 5.963, 7.127], [9.844, 0.839, 8.999], [6.589, 6.778, 10.328], [0.298, 0.626, 6.187], [9.39, 3.099, 6.743], [8.496, 8.365, 1.321], [1.421, 8.849, 5.173], [3.224, 9.793, 0.215], [3.652, 2.741, 9.432]]}}, "run_times": ["r²SCAN response to a field in our DFT code, 4 runs (103 atoms): 29 to 44 s each on one H100."]}